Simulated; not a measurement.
{"formula": "MgHf2N3", "space_group": "Pnma", "property": "band gap", "method": {"name": "HSE06, without phonons or spin–orbit coupling", "program": "dft", "known_error": "In our tests HSE06 closed several narrow gaps, of up to 0.3 eV, and an optical one of 0.75 eV. A zero can also be false where the real crystal has a lower symmetry."}, "notes": ["The calculation keeps the crystal's symmetry, so it could miss a gap that needs orbitals or charges to order, or atoms to pair."], "values": {"band_gap_eV": 0.0}, "structure": {"cell": {"a": 6.336, "b": 4.472, "c": 9.488}, "sites": [["Mg", "4c", 0.1205, 0.25, 0.0809], ["Hf", "4c", 0.123, 0.25, 0.7535], ["Hf", "4c", 0.1285, 0.25, 0.4169], ["N", "4c", 0.37, 0.25, 0.5863], ["N", "4c", 0.3738, 0.25, 0.9175], ["N", "4c", 0.3778, 0.25, 0.2504]], "relaxed_in": "r²SCAN", "starting_structure": "a calculated one from the Alexandria database"}, "ground_state": {"method": "r²SCAN", "program": "dft", "energy_above_hull_meV_per_atom": 5, "band_gap_eV": 0.0, "band_gap_with_spin_orbit_eV": 0.0, "magnetic_order": "none"}, "run_times": {"this_property": ["HSE06 single point with band energies (24 atoms, 64 k-points, bands at 4 k-points): 5.0 min on 16 vCPUs (AMD EPYC)."]}}